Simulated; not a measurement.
{"formula": "HoB2", "space_group": "P6/mmm", "property": "orbital make-up of the electronic states", "method": {"name": "r²SCAN, with Löwdin's projections of the states", "program": "our DFT code", "known_error": "In our tests on 61 crystals, our DFT code and VASP agreed within 0.05 eV on a centre and 1 point on a share nine times in ten, but another choice of orbitals often changes a share by 10 to 60% of itself, and typically moves a centre by 0.1 eV, or by 0.3 for an early metal's d and 0.7 for a metal's p."}, "notes": ["Our DFT code projects the states on free atoms' orbitals, made orthogonal by Löwdin's method, and our own script averages over energy, so counts and shares are approximate.", "A shell's centre is the mean energy of the middle 80% of its filled states, over all its element's atoms, and its marks are the means around their 10% and 90% points. Its count includes its share of the bonds, so a formally empty shell has one too.", "Energies are from the Fermi level, and states are counted down to −17 eV. A shell may have gaps between its marks, so its centre is a mean and needn't be a level. Weight in a distant band can pull a mark far out, and the centre too.", "Densities of states are of both spins, and are converged to about 5%, except beside narrow peaks and in dips. Those at the Fermi level are averaged over about 0.1 eV, so beside a steep edge they take in its tail.", "The rest of the states lies in shells that aren't named, such as most elements' outer s, or in no orbital, as between the atoms. Most metals' empty p shells aren't projected on, so their neighbours' counts and shares take in part of that weight.", "The d shell of Ho is wide enough to take in part of the neighbours' states, so its weight in the filled states and at the Fermi level can be too high.", "The remaining notes are on the crystal's structure and ground state.", "Ho is calculated as trivalent, with its 4f electrons held in the core, so their moment and levels are left out. Its PAW file is pslibrary's, regenerated with an added f projector that was set by agreement with VASP."], "values": {"filled_shells": {"Ho 5d": {"electrons_per_atom": 2.0, "centre_eV": -2.95, "lower_mark_eV": -8.5, "upper_mark_eV": -0.4}, "B 2p": {"electrons_per_atom": 2.4, "centre_eV": -3.01, "lower_mark_eV": -7.3, "upper_mark_eV": -0.8}}, "states_at_the_fermi_level_per_eV_per_atom": 0.28, "mean_states_per_eV_per_atom_in_ranges_from_the_fermi_level": {"−1.5 to 0 eV": 0.39, "−0.3 to 0 eV": 0.3, "0 to 0.3 eV": 0.28, "0 to 1.5 eV": 0.2}, "shares_at_the_fermi_level_percent": {"Ho 5d": 63, "B 2p": 34, "the rest": 4}, "states_at_the_fermi_level_per_eV_per_atom_of_its_element": {"Ho 5d": 0.53, "B 2p": 0.14}}, "structure": {"cell": {"a": 3.278, "c": 3.828}, "sites": [["Ho", "1a", 0, 0, 0], ["B", "2d", "1/3", "2/3", 0.5]], "relaxed_in": "r²SCAN", "starting_structure": "a measured one from the Crystallography Open Database"}, "ground_state": {"method": "r²SCAN", "program": "our DFT code", "energy_above_hull_meV_per_atom": 0, "magnetic_order_without_4f_moments": "none"}, "notes_on_the_results": {"notes": ["Within 1.5 eV of the Fermi level the density of states, per eV and atom and averaged over about 0.1 eV, is highest (0.55) at −0.75 eV. Within 1.5 eV of the Fermi level it is lowest (0.079) at the upper end of that range."]}, "run_times": {"this_property": ["Our DFT code, r²SCAN single point with density of states (3 atoms, 1,296 k-points, 8,993-point k-mesh for the density of states): 4 s on 4 vCPUs (AMD EPYC)."]}}